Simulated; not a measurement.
{"material": "amorphous Hf₀.₆Ga₀.₄O₁.₈ on Si", "family": "amorphous insulators on silicon, germanium and other cubic channels", "design": {"channel": "Si", "host": "Hf", "guest": "Ga", "share": 0.4, "nitrogen": 0}, "what": "one cell of amorphous Hf₀.₆Ga₀.₄O₁.₈", "formula": "Ga16Hf24O72", "method": "Quenched from the melt with the learned potential PET-MAD, which also gave the vibrations, and relaxed with its cell in r²SCAN (our DFT code). The gap with vibrations is from one snapshot, so its difference from the gap at rest is noisy. A gap is at Γ. It passes over one filled level for every 20 anions, and up to as many empty ones that are spread over fewer than ten atoms. The optical permittivity is from r²SCAN in VASP.", "check_against_measurements": {"summary": "This method failed its check, against internal photoemission from one group on 12 channels and photoemission from seven groups on silicon. Between channels, a change in the insulator's conduction edge over the channel's valence edge was 0.68 eV off (root mean square), where 0.5 was allowed and predicting no change gives 0.70. A change of insulator was 0.69 eV off for electrons, against 0.64, and 0.87 for holes, against 0.92. Without silica, both were about twice as far off as predicting no change. Against internal photoemission, the conduction edges of insulators other than silica lay 0.5 eV too low on silicon, on average, and 0.5 eV too high on germanium. Barriers for holes were 0.7 eV too high on average, and Al₂O₃'s and HfO₂'s on silicon 0.9 to 2.3 eV too high. Nine of the alloy channels weren't compared, SiGe among them. The channel's gap, which the barrier for electrons subtracts, is unchecked, as are the density, the permittivity and the bonds.", "properties": {}}, "caveats": ["By our own rule, a cell is partly crystallised if its cations' strongest Bragg peak is over half a perfect crystal's. Glassy ones have 0.15 to 0.4 of it, and some lie between.", "The hybrid's gaps of these glasses can miss those of real films by about 2 eV either way. Silica's is 9.9 eV against a measured 8.9 (Afanas'ev and Stesmans, 2000)."], "quench_ps": 14.4, "partly_crystallised": false, "density_g_cm3": 7.67, "optical_permittivity_zz": 3.863, "gap_ev": {"r2scan": 3.97, "hse06": 5.065, "dielectric_dependent_pbe0": 5.899, "dielectric_dependent_pbe0_with_vibrations": 5.545}, "cations": {"Ga": {"anions_around": 4.562, "median_bond_angstrom": 1.885}, "Hf": {"anions_around": 6.375, "median_bond_angstrom": 2.107}}, "largest_force_left_ev_angstrom": 0.038, "structure_from_learned_potential": {"lattice_angstrom": [[11.252, 0.0, 0.0], [0.0, 11.252, 0.0], [0.0, 0.0, 11.252]], "sites_fractional": [["Hf", 0.8734, 0.6004, 0.3058], ["Ga", 0.1207, 0.0048, 0.5404], ["O", 0.93, 0.6929, 0.1578], ["Hf", 0.3034, 0.8762, 0.7179], ["O", 0.72, 0.3555, 0.7968], ["O", 0.646, 0.6449, 0.0371], ["Hf", 0.4507, 0.3926, 0.6073], ["Hf", 0.9346, 0.8496, 0.0624], ["Hf", 0.6475, 0.4472, 0.3934], ["O", 0.624, 0.5686, 0.8221], ["Hf", 0.0264, 0.5617, 0.0527], ["O", 0.7956, 0.5401, 0.4753], ["O", 0.571, 0.931, 0.9678], ["O", 0.6197, 0.4659, 0.5903], ["O", 0.4396, 0.1143, 0.3277], ["O", 0.5092, 0.1139, 0.1053], ["O", 0.3607, 0.4897, 0.1865], ["O", 0.4044, 0.5503, 0.6669], ["O", 0.9754, 0.0801, 0.5916], ["Hf", 0.5645, 0.7975, 0.0934], ["O", 0.5008, 0.2089, 0.5944], ["O", 0.2539, 0.275, 0.2604], ["O", 0.946, 0.9287, 0.2241], ["Hf", 0.6359, 0.236, 0.1129], ["O", 0.8365, 0.7536, 0.3976], ["Hf", 0.5453, 0.6475, 0.6857], ["O", 0.1637, 0.1369, 0.8967], ["O", 0.3803, 0.793, 0.0727], ["O", 0.8598, 0.5023, 0.9758], ["O", 0.8546, 0.5659, 0.709], ["O", 0.6168, 0.8903, 0.2256], ["Hf", 0.7857, 0.412, 0.6381], ["Hf", 0.8548, 0.1916, 0.4858], ["Ga", 0.1074, 0.3852, 0.7875], ["O", 0.298, 0.0441, 0.0957], ["O", 0.0183, 0.6134, 0.4371], ["Hf", 0.316, 0.6798, 0.205], ["Hf", 0.312, 0.4236, 0.3516], ["O", 0.8533, 0.0176, 0.0437], ["Ga", 0.9083, 0.9387, 0.6697], ["Ga", 0.2371, 0.8063, 0.9791], ["Hf", 0.7712, 0.6562, 0.895], ["O", 0.0551, 0.8847, 0.4515], ["O", 0.7537, 0.2147, 0.6361], ["O", 0.1328, 0.2497, 0.6825], ["O", 0.3105, 0.3393, 0.5182], ["Ga", 0.363, 0.1682, 0.1832], ["O", 0.6228, 0.7279, 0.5447], ["O", 0.1009, 0.9042, 0.0185], ["Hf", 0.7357, 0.9897, 0.9065], ["Ga", 0.43, 0.0202, 0.9758], ["O", 0.1406, 0.4192, 0.0866], ["O", 0.5736, 0.3598, 0.2319], ["O", 0.824, 0.2561, 0.0998], ["Ga", 0.3115, 0.2212, 0.8863], ["Ga", 0.2963, 0.4246, 0.0256], ["O", 0.2034, 0.7441, 0.8263], ["Ga", 0.1767, 0.2526, 0.5274], ["Hf", 0.1637, 0.7327, 0.4401], ["O", 0.4083, 0.9725, 0.6025], ["Ga", 0.5466, 0.4427, 0.8855], ["O", 0.3211, 0.9243, 0.8904], ["O", 0.1239, 0.3725, 0.411], ["O", 0.3565, 0.2726, 0.0428], ["O", 0.9091, 0.0156, 0.8118], ["O", 0.2305, 0.7649, 0.5932], ["O", 0.0757, 0.5209, 0.8822], ["O", 0.6898, 0.1665, 0.9255], ["O", 0.0535, 0.1578, 0.1376], ["O", 0.841, 0.0435, 0.3873], ["Hf", 0.6082, 0.196, 0.7485], ["Ga", 0.5847, 0.0278, 0.3011], ["O", 0.7009, 0.1289, 0.2401], ["O", 0.1802, 0.6681, 0.0781], ["O", 0.2531, 0.8047, 0.3096], ["O", 0.7107, 0.544, 0.2548], ["O", 0.4765, 0.8021, 0.7232], ["Hf", 0.5958, 0.9049, 0.6095], ["O", 0.6474, 0.016, 0.7432], ["Ga", 0.1461, 0.0618, 0.0411], ["Ga", 0.0496, 0.1268, 0.7721], ["O", 0.1027, 0.5098, 0.6607], ["Ga", 0.9047, 0.8966, 0.3808], ["O", 0.9605, 0.7095, 0.9206], ["Ga", 0.4283, 0.0945, 0.4939], ["O", 0.7844, 0.8969, 0.5741], ["O", 0.729, 0.3043, 0.4301], ["O", 0.4355, 0.5115, 0.9844], ["O", 0.9352, 0.35, 0.5561], ["Hf", 0.0614, 0.6602, 0.7684], ["O", 0.4715, 0.4549, 0.4244], ["O", 0.9496, 0.2309, 0.3278], ["Hf", 0.5514, 0.5165, 0.1355], ["O", 0.2271, 0.1078, 0.475], ["O", 0.9748, 0.4729, 0.2204], ["O", 0.4973, 0.6683, 0.217], ["O", 0.4406, 0.1296, 0.849], ["Hf", 0.0759, 0.3157, 0.2289], ["O", 0.9719, 0.2848, 0.8403], ["O", 0.6398, 0.3921, 0.0126], ["Ga", 0.0386, 0.4718, 0.5152], ["O", 0.7224, 0.7541, 0.7478], ["O", 0.491, 0.3396, 0.7773], ["Hf", 0.88, 0.1047, 0.2072], ["O", 0.7711, 0.8209, 0.9799], ["O", 0.9631, 0.7787, 0.6635], ["O", 0.5836, 0.005, 0.4648], ["Hf", 0.8066, 0.7069, 0.582], ["O", 0.247, 0.5857, 0.3632], ["O", 0.2568, 0.3725, 0.8591], ["Hf", 0.8285, 0.3318, 0.9375], ["O", 0.1538, 0.9863, 0.6993]]}, "structure_after_r2scan": {"lattice_angstrom": [[11.091, -0.063, 0.032], [-0.063, 11.405, -0.157], [0.032, -0.157, 11.215]], "sites_fractional": [["Hf", 0.8734, 0.6011, 0.3038], ["Ga", 0.1238, 0.0104, 0.5367], ["O", 0.9284, 0.6915, 0.157], ["Hf", 0.3005, 0.8747, 0.7178], ["O", 0.7184, 0.357, 0.7977], ["O", 0.6517, 0.6429, 0.0385], ["Hf", 0.4481, 0.3929, 0.6125], ["Hf", 0.9326, 0.8465, 0.0628], ["Hf", 0.6468, 0.4473, 0.3962], ["O", 0.6224, 0.5683, 0.8235], ["Hf", 0.0279, 0.5605, 0.052], ["O", 0.7975, 0.5392, 0.4752], ["O", 0.5709, 0.9311, 0.9669], ["O", 0.6184, 0.4698, 0.5939], ["O", 0.4384, 0.1143, 0.327], ["O", 0.5107, 0.116, 0.1044], ["O", 0.3643, 0.4933, 0.1894], ["O", 0.4039, 0.547, 0.6792], ["O", 0.9764, 0.084, 0.5903], ["Hf", 0.57, 0.7979, 0.0895], ["O", 0.4928, 0.2082, 0.5952], ["O", 0.2538, 0.2787, 0.2598], ["O", 0.9422, 0.9273, 0.2253], ["Hf", 0.6373, 0.2389, 0.1157], ["O", 0.8371, 0.7529, 0.3964], ["Hf", 0.5458, 0.6484, 0.6879], ["O", 0.162, 0.1347, 0.8939], ["O", 0.3827, 0.793, 0.0725], ["O", 0.8612, 0.4994, 0.9738], ["O", 0.8591, 0.5644, 0.7092], ["O", 0.623, 0.8963, 0.22], ["Hf", 0.7833, 0.4101, 0.6385], ["Hf", 0.8533, 0.1911, 0.4871], ["Ga", 0.1106, 0.3861, 0.7848], ["O", 0.2962, 0.0475, 0.0942], ["O", 0.0154, 0.6145, 0.4415], ["Hf", 0.3183, 0.6816, 0.2067], ["Hf", 0.3103, 0.4295, 0.3527], ["O", 0.8537, 0.0146, 0.0429], ["Ga", 0.9206, 0.9356, 0.667], ["Ga", 0.239, 0.8056, 0.981], ["Hf", 0.7741, 0.6526, 0.8932], ["O", 0.054, 0.8862, 0.453], ["O", 0.7515, 0.2133, 0.6372], ["O", 0.1359, 0.2492, 0.6809], ["O", 0.305, 0.3495, 0.5197], ["Ga", 0.3626, 0.1711, 0.1836], ["O", 0.6234, 0.7256, 0.5437], ["O", 0.1, 0.9026, 0.0184], ["Hf", 0.7363, 0.9902, 0.9033], ["Ga", 0.4306, 0.0207, 0.9756], ["O", 0.1412, 0.4197, 0.0865], ["O", 0.5733, 0.3617, 0.2349], ["O", 0.8271, 0.2563, 0.0998], ["Ga", 0.3119, 0.2199, 0.8868], ["Ga", 0.2989, 0.4234, 0.0256], ["O", 0.2046, 0.743, 0.8279], ["Ga", 0.1736, 0.2575, 0.5235], ["Hf", 0.1615, 0.7341, 0.4422], ["O", 0.4019, 0.9683, 0.5972], ["Ga", 0.5491, 0.4419, 0.886], ["O", 0.32, 0.9237, 0.8909], ["O", 0.1202, 0.3751, 0.4075], ["O", 0.3584, 0.2736, 0.0433], ["O", 0.9092, 0.0175, 0.8084], ["O", 0.2274, 0.7549, 0.5976], ["O", 0.0813, 0.5215, 0.8808], ["O", 0.6931, 0.1661, 0.923], ["O", 0.0531, 0.156, 0.1369], ["O", 0.8374, 0.0435, 0.3876], ["Hf", 0.6044, 0.1923, 0.7489], ["Ga", 0.5847, 0.0305, 0.2997], ["O", 0.7007, 0.1349, 0.2428], ["O", 0.1802, 0.6701, 0.0804], ["O", 0.2596, 0.8053, 0.3167], ["O", 0.7084, 0.5445, 0.2575], ["O", 0.4749, 0.8034, 0.7182], ["Hf", 0.5943, 0.9024, 0.6035], ["O", 0.6445, 0.0137, 0.74], ["Ga", 0.1439, 0.0599, 0.0363], ["Ga", 0.0456, 0.133, 0.7703], ["O", 0.1066, 0.5062, 0.6587], ["Ga", 0.8993, 0.8977, 0.3835], ["O", 0.962, 0.7059, 0.921], ["Ga", 0.4233, 0.0921, 0.4935], ["O", 0.7896, 0.8933, 0.5744], ["O", 0.7286, 0.3096, 0.4406], ["O", 0.4371, 0.5121, 0.986], ["O", 0.9371, 0.3487, 0.5591], ["Hf", 0.0642, 0.6561, 0.7656], ["O", 0.4695, 0.4595, 0.4296], ["O", 0.9468, 0.2307, 0.3279], ["Hf", 0.5549, 0.5189, 0.1385], ["O", 0.2301, 0.1137, 0.4737], ["O", 0.9729, 0.4732, 0.2196], ["O", 0.5012, 0.6747, 0.215], ["O", 0.4406, 0.1267, 0.8486], ["Hf", 0.0723, 0.316, 0.2264], ["O", 0.9727, 0.2852, 0.8391], ["O", 0.6397, 0.3905, 0.0147], ["Ga", 0.0349, 0.4736, 0.514], ["O", 0.7222, 0.7464, 0.7461], ["O", 0.4895, 0.3359, 0.78], ["Hf", 0.8795, 0.1014, 0.2069], ["O", 0.7689, 0.8201, 0.9753], ["O", 0.9663, 0.7758, 0.6658], ["O", 0.5821, 0.0041, 0.4628], ["Hf", 0.8097, 0.7043, 0.5811], ["O", 0.2429, 0.5886, 0.3617], ["O", 0.2581, 0.3682, 0.8602], ["Hf", 0.8276, 0.3302, 0.9378], ["O", 0.1494, 0.9807, 0.6941]]}, "run_times": ["r²SCAN and HSE06 on the channel's crystal in our DFT code (8 atoms): 26 s on 16 vCPUs (Intel Xeon).", "melt, quench and vibrations of the glass with PET-MAD, 6 runs (112 atoms): 1,640 to 2,486 s each on 4 vCPUs (AMD EPYC).", "r²SCAN relaxation of the glass in our DFT code, 6 runs (112 atoms): 163 to 326 s each on 16 vCPUs (AMD EPYC, Intel Xeon).", "levels of the glass in our DFT code, once with HSE06 and twice with dielectric-dependent PBE0, 6 runs (112 atoms): 487 to 642 s each on 16 vCPUs (AMD EPYC).", "melt and quench of the insulator on the channel with PET-MAD, 10 runs (216 atoms): 595 to 1,636 s each on 16 vCPUs (AMD EPYC, Intel Xeon).", "r²SCAN relaxation of the stack in our DFT code, 10 runs (216 atoms): 131 to 555 s each on 16 vCPUs (AMD EPYC, Intel Xeon)."]}